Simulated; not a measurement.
{"formula": "ZrCo2", "space_group": "Fd-3m", "property": "relaxed structure and ground state", "method": {"name": "vdW-DF3-opt2", "program": "VASP 6.6.1", "in_general": "The crystal is relaxed with density functional theory in VASP, a plane-wave PAW code, using vdW-DF3-opt2, a nonlocal van der Waals functional, with spin. DFT starts from a learned potential's guess (PET-MAD or PET-OMat) where that lies near the starting structure, and from the starting structure too where the guess goes far. A few collinear magnetic orders are tried wherever a moment survives, and the relaxation keeps the starting symmetry unless such an order lowers it. All this is at 0 K, for perfectly ordered crystals, without zero-point energy, spin–orbit coupling or a Hubbard U. VASP gives the energies, forces and stresses, and our own optimiser moves the atoms and the cell, with the stress corrected for the finite cutoff."}, "structure": {"origin_choice": 2, "cell": {"a": 6.844}, "sites": [["Zr", "8a", 0.125, 0.125, 0.125], ["Co", "16d", 0.5, 0.5, 0.5]], "relaxed_in": "vdW-DF3-opt2", "starting_structure": "a measured one from the Crystallography Open Database", "before_relaxation": {"space_group": "Fd-3m", "origin_choice": 2, "cell": {"a": 6.933}, "sites": [["Zr", "8a", 0.125, 0.125, 0.125], ["Co", "16d", 0.5, 0.5, 0.5]]}}, "values": {"volume_Å3_per_atom": 13.35, "density_g_per_cm3": 8.67, "formation_energy_eV_per_atom": -0.362, "band_gap_eV": 0.0, "magnetic_order": "none"}, "measured": ["Measured at an unlisted temperature: a = 6.933 Å (Journal of Alloys and Compounds 356, 69, 2003; COD 1532069). The relaxed volume is 3.8% smaller."], "notes_on_the_results": {"notes": ["Relaxed ZrCo₂: space group Fd-3m, 6 atoms in the primitive cell, 13.35 Å³ per atom, 8.67 g/cm³", "Neighbours: Zr has 12 Co at 2.84 Å and 4 Zr at 2.96 Å. Co has 6 Co at 2.42 Å and 6 Zr at 2.84 Å [icosahedron].", "Formation energy: −0.362 eV per atom, from hcp Zr (space group P6_3/mmc) and ferromagnetic hcp Co (space group P6_3/mmc).", "Magnetism: no moments. Weak ones appear on a coarse mesh of k-points, but not on the finest.", "Band gap (vdW-DF3-opt2): none, so it is a metal. The density of states at the Fermi level, averaged over about 0.1 eV, is 1.29 per eV per atom."]}, "run_times": {"this_calculation": ["VASP, vdW-DF3-opt2 single point, 16 runs: from 31 s (6 atoms, 4×4×4 k-mesh, spin-polarised, light settings) to 6.2 min (12 atoms, 256 k-points, spin-polarised, light settings) on 16 vCPUs, summing to 29 min.", "The learned potential PET-OMat, finite-difference Hessian to precondition DFT's relaxation, 2 runs (6 atoms): 8 to 10 s each on 4 vCPUs (AMD EPYC).", "VASP, vdW-DF3-opt2 relaxation, 2 runs (6 atoms, 6×6×6 k-mesh, spin-polarised): 2.7 min (3 steps) and 4.7 min (6 steps) on 16 vCPUs (AMD EPYC).", "VASP, vdW-DF3-opt2 single point with band energies (6 atoms, 8×8×8 k-mesh, bands at 68 k-points): 86 s on 16 vCPUs (AMD EPYC).", "Together these used 10 vCPU-hours."]}}